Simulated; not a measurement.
{"formula": "C17H12O4", "space_group": "P-1", "property": "electric field gradients and quadrupole couplings", "method": {"name": "r²SCAN+rVV10", "program": "dft", "known_error": "In our tests on 74 crystals, 83 quadrupole couplings of various elements lay typically 10% from the measured ones, and within 25% four times in five, though small ones can be far off."}, "notes": ["The gradients are for atoms at rest. Vzz is the tensor's principal value of largest size. A coupling is the size of eQVzz/h, for the isotope's tabulated quadrupole moment Q (Stone, IAEA, INDC(NDS)-0833, 2021). A site's number counts its element's sites in the structure's order.", "Our tests had no ²H. Where water or a CH₃, NH₃ or NH₄ group turns, a measured coupling is an average, and can be far smaller.", "The remaining notes are on the crystal's structure and ground state.", "In a crystal of molecules, the gap in r²SCAN+rVV10 was typically 35 to 45% narrower than by G₀W₀ in our tests."], "caution": "Some of these results are doubtful; see the notes after them.", "values": {"sites": {"C1": {"Vzz_1e21_V_per_m2": 3.26, "asymmetry": 0.06}, "C2": {"Vzz_1e21_V_per_m2": 2.83, "asymmetry": 0.27}, "C3": {"Vzz_1e21_V_per_m2": 3.41, "asymmetry": 0.01}, "C4": {"Vzz_1e21_V_per_m2": 2.02, "asymmetry": 0.8}, "C5": {"Vzz_1e21_V_per_m2": -3.86, "asymmetry": 0.23}, "C6": {"Vzz_1e21_V_per_m2": -3.65, "asymmetry": 0.28}, "C7": {"Vzz_1e21_V_per_m2": 4.0, "asymmetry": 0.39}, "C8": {"Vzz_1e21_V_per_m2": 1.72, "asymmetry": 0.06}, "C9": {"Vzz_1e21_V_per_m2": 1.92, "asymmetry": 0.22}, "C10": {"Vzz_1e21_V_per_m2": 1.6, "asymmetry": 0.71}, "C11": {"Vzz_1e21_V_per_m2": 3.55, "asymmetry": 0.18}, "C12": {"Vzz_1e21_V_per_m2": 3.77, "asymmetry": 0.15}, "C13": {"Vzz_1e21_V_per_m2": 2.68, "asymmetry": 0.17}, "C14": {"Vzz_1e21_V_per_m2": 3.27, "asymmetry": 0.84}, "C15": {"Vzz_1e21_V_per_m2": 1.17, "asymmetry": 0.47}, "C16": {"Vzz_1e21_V_per_m2": 3.2, "asymmetry": 0.03}, "C17": {"Vzz_1e21_V_per_m2": 2.91, "asymmetry": 0.22}, "H1": {"Vzz_1e21_V_per_m2": 2.9, "asymmetry": 0.06, "isotope": "2H", "quadrupole_coupling_size_MHz": 0.201, "highest_NQR_line_MHz": 0.154}, "H2": {"Vzz_1e21_V_per_m2": 2.77, "asymmetry": 0.06, "isotope": "2H", "quadrupole_coupling_size_MHz": 0.191, "highest_NQR_line_MHz": 0.146}, "H3": {"Vzz_1e21_V_per_m2": 2.79, "asymmetry": 0.03, "isotope": "2H", "quadrupole_coupling_size_MHz": 0.193, "highest_NQR_line_MHz": 0.146}, "H4": {"Vzz_1e21_V_per_m2": 2.8, "asymmetry": 0.05, "isotope": "2H", "quadrupole_coupling_size_MHz": 0.194, "highest_NQR_line_MHz": 0.148}, "H5": {"Vzz_1e21_V_per_m2": 2.87, "asymmetry": 0.1, "isotope": "2H", "quadrupole_coupling_size_MHz": 0.198, "highest_NQR_line_MHz": 0.154}, "H6": {"Vzz_1e21_V_per_m2": 2.83, "asymmetry": 0.04, "isotope": "2H", "quadrupole_coupling_size_MHz": 0.196, "highest_NQR_line_MHz": 0.149}, "H7": {"Vzz_1e21_V_per_m2": 2.85, "asymmetry": 0.04, "isotope": "2H", "quadrupole_coupling_size_MHz": 0.197, "highest_NQR_line_MHz": 0.149}, "H8": {"Vzz_1e21_V_per_m2": 2.89, "asymmetry": 0.06, "isotope": "2H", "quadrupole_coupling_size_MHz": 0.199, "highest_NQR_line_MHz": 0.153}, "H9": {"Vzz_1e21_V_per_m2": 2.83, "asymmetry": 0.04, "isotope": "2H", "quadrupole_coupling_size_MHz": 0.195, "highest_NQR_line_MHz": 0.148}, "H10": {"Vzz_1e21_V_per_m2": 2.76, "asymmetry": 0.04, "isotope": "2H", "quadrupole_coupling_size_MHz": 0.191, "highest_NQR_line_MHz": 0.145}, "H11": {"Vzz_1e21_V_per_m2": 2.84, "asymmetry": 0.05, "isotope": "2H", "quadrupole_coupling_size_MHz": 0.196, "highest_NQR_line_MHz": 0.15}, "H12": {"Vzz_1e21_V_per_m2": 2.91, "asymmetry": 0.06, "isotope": "2H", "quadrupole_coupling_size_MHz": 0.201, "highest_NQR_line_MHz": 0.154}, "O1": {"Vzz_1e21_V_per_m2": 13.1, "asymmetry": 0.28, "Vzz_axis": "at 41° to the line to its nearest atom, an H", "isotope": "17O", "quadrupole_coupling_size_MHz": 8.13, "highest_NQR_line_MHz": 2.4}, "O2": {"Vzz_1e21_V_per_m2": 15.7, "asymmetry": 0.05, "Vzz_axis": "along c", "isotope": "17O", "quadrupole_coupling_size_MHz": 9.7, "highest_NQR_line_MHz": 2.91}, "O3": {"Vzz_1e21_V_per_m2": -15.4, "asymmetry": 0.25, "Vzz_axis": "along c", "isotope": "17O", "quadrupole_coupling_size_MHz": 9.52, "highest_NQR_line_MHz": 2.82}, "O4": {"Vzz_1e21_V_per_m2": -15.4, "asymmetry": 0.02, "Vzz_axis": "at 89° to its shortest bond (to C)", "isotope": "17O", "quadrupole_coupling_size_MHz": 9.53, "highest_NQR_line_MHz": 2.86}}}, "structure": {"cell": {"a": 7.283, "b": 9.642, "c": 11.284, "alpha": 63.88, "beta": 77.18, "gamma": 63.06}, "sites": [["C", "2i", 0.1018, 0.3777, 0.3737], ["C", "2i", 0.106, 0.272, 0.5063], ["C", "2i", 0.2377, 0.4569, 0.323], ["C", "2i", 0.2404, 0.2504, 0.5902], ["C", "2i", 0.2415, 0.1452, 0.7316], ["C", "2i", 0.2442, 0.1542, 0.9365], ["C", "2i", 0.2506, 0.9, 0.9288], ["C", "2i", 0.253, 0.984, 0.7869], ["C", "2i", 0.247, 0.9921, 1.0034], ["C", "2i", 0.2468, 0.2447, 0.0053], ["C", "2i", 0.2518, 0.9183, 0.1416], ["C", "2i", 0.2493, 0.1676, 0.1423], ["C", "2i", 0.2518, 0.0061, 0.2104], ["C", "2i", 0.2565, 0.4133, 0.9378], ["C", "2i", 0.2822, 0.8842, 0.7086], ["C", "2i", 0.3738, 0.434, 0.4059], ["C", "2i", 0.3719, 0.3345, 0.5395], ["H", "2i", 0.0002, 0.7894, 0.4537], ["H", "2i", 0.0101, 0.5991, 0.6897], ["H", "2i", 0.14, 0.8745, 0.7046], ["H", "2i", 0.2381, 0.5361, 0.2188], ["H", "2i", 0.2389, 0.5931, 0.9798], ["H", "2i", 0.2528, 0.2354, 0.1963], ["H", "2i", 0.2574, 0.7913, 0.1908], ["H", "2i", 0.2562, 0.9503, 0.3173], ["H", "2i", 0.3377, 0.9378, 0.6081], ["H", "2i", 0.3927, 0.7547, 0.7572], ["H", "2i", 0.4835, 0.4915, 0.3649], ["H", "2i", 0.4724, 0.32, 0.6057], ["O", "2i", 0.2205, 0.4851, 0.0224], ["O", "2i", 0.2368, 0.2285, 0.8035], ["O", "2i", 0.2564, 0.7544, 0.9872], ["O", "2i", 0.2953, 0.4774, 0.8209]], "relaxed_in": "r²SCAN+rVV10", "starting_structure": "a measured one from the Crystallography Open Database"}, "ground_state": {"method": "r²SCAN+rVV10", "program": "dft", "energy_above_hull_meV_per_atom": 208, "magnetic_order": "none"}, "notes_on_the_results": {"notes": ["By Löwdin's projections, O2's p orbital along the axis of Vzz holds 1.26 electrons, and the two across it 1.68 each on average; O3's p orbital along the axis of Vzz holds 1.85 electrons, and the two across it 1.48 each on average; O4's p orbital along the axis of Vzz holds 1.82 electrons, and the two across it 1.47 each on average. These counts move charge from anions to cations, so they compare only between sites with like neighbours, and to about 0.03 electron. In our tests such counts followed large changes of a gradient, but not always those of about 10%.", "Where the asymmetry is near 1, Vzz's sign and axis say little.", "The remaining notes are on the crystal's structure and ground state.", "Its volume ends 6% smaller than in the measured structure from which it began. The calculation leaves out thermal and zero-point expansion."]}, "run_times": {"this_property": ["r²SCAN+rVV10 single point with electric field gradients (66 atoms, 60 k-points): 24 s on 16 vCPUs (AMD EPYC).", "r²SCAN+rVV10 single point (66 atoms, 60 k-points): 31 s on 16 vCPUs (AMD EPYC).", "Together these used 15 vCPU-minutes."]}}